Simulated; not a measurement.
{"formula": "HgZn3O4", "space_group": "Pmn2_1", "property": "piezoelectric response", "method": {"name": "r²SCAN, from the Berry phases and stresses of strained cells, the Born charges and the vibrations at Γ, at 0 K", "program": "dft", "known_error": "In our tests of r²SCAN on three crystals like wurtzite, d₃₃ was 2 to 20% from the measured one, and a soft crystal's coefficients, or those whose electrons' and atoms' parts largely cancel, can be much further off."}, "notes": ["The coefficients are the independent ones of one domain, in Voigt's notation, with x along a and y in the plane of a and b. e is for a held strain, and d for a free crystal. Both change sign in the inverted crystal.", "The values leave out spin–orbit coupling.", "The remaining notes are on the crystal's structure and ground state.", "The ground state's two gaps alone don't show whether spin–orbit coupling has inverted the bands.", "The gap of an oxide of Zn, Cd, In or tetravalent Sn in r²SCAN is often half the real one."], "caution": "Some of these results are doubtful; see the notes after them.", "values": {"largest_longitudinal_e_C_per_m2": null, "largest_longitudinal_d_pC_per_N": null, "largest_shear_d_pC_per_N": null, "size_of_hydrostatic_d_pC_per_N": null, "largest_longitudinal_g_mV_m_per_N": null, "largest_thickness_coupling_k2_percent": null, "largest_shear_thickness_coupling_k2_percent": null, "largest_clamped_film_e31f_C_per_m2": null, "largest_harvesting_figure_GPa": null, "e_C_per_m2": null, "d_pC_per_N": null}, "structure": {"cell": {"a": 6.677, "b": 5.777, "c": 5.411}, "sites": [["Hg", "2a", 0, 0.1637, 0], ["Zn", "2a", 0, 0.8217, 0.4977], ["Zn", "4b", 0.2486, 0.336, 0.4956], ["O", "2a", 0, 0.157, 0.4234], ["O", "2a", 0, 0.7935, 0.861], ["O", "4b", 0.2266, 0.6501, 0.3578]], "relaxed_in": "r²SCAN", "starting_structure": "a calculated one from the Alexandria database"}, "ground_state": {"method": "r²SCAN", "program": "dft", "energy_above_hull_meV_per_atom": 54, "magnetic_order": "none"}, "notes_on_the_results": {"notes": ["Those differ slightly, which adds to the error of any difference between the runs, and can by itself fail a check.", "The numbers that follow are only as calculated, and are too unsure to count as results. In r²SCAN the least direct gap is only 0.11 eV, under our limit of 0.3 eV, below which the response to a field may not be converged.", "Piezoelectric stress coefficients, with x along a and y in the plane of a and b: e₁₅ = −0.70, e₂₄ = −0.68, e₃₁ = −0.79, e₃₂ = −0.84 and e₃₃ = 1.50 C/m². Strain coefficients, for a free crystal, as calculated but too unsure to count: d₁₅ = −26.9, d₂₄ = −26.1, d₃₁ = −8.9, d₃₂ = −10.3 and d₃₃ = 18.3 pC/N.", "Elastic constants, with the atoms free and no field: C₁₁ = 173, C₁₂ = 118, C₁₃ = 108, C₂₂ = 172, C₂₃ = 108, C₃₃ = 196, C₄₄ = 26.0, C₅₅ = 25.9 and C₆₆ = 25.3 GPa.", "The longitudinal e is largest in size along c, at +1.50 C/m². Of that, −0.78 comes from the electrons with the atoms held, and +2.28 from the atoms' shifts, to which the vibration at 316 cm⁻¹ (88% O and 11% Zn, by kinetic energy) gives +1.61.", "A plate's most nearly longitudinal thickness vibration has a coupling k² of up to 7.3%, with the plate's normal along c. Along it, the static permittivity with the cell held is 16.5, and the stiffness against stretching is 196 GPa. A shear thickness vibration's k² is up to 16.7%, with the normal along (x, y, z) = (0.00, 0.53, 0.85). Its motion is along (x, y, z) = (0.00, 0.89, −0.45), with an e of 1.01 C/m² in size and a stiffness at zero field of 35.0 GPa. The static permittivity along that normal is 16.4.", "In a film that its substrate holds in the plane, the transverse coefficient e₃₁,f, which is the charge on its faces for a stretch in the plane, is up to 1.67 C/m² in size, with the film's normal along c. With that normal, e₃₁,f is −1.67 C/m² for a stretch along (x, y, z) = (0.00, 1.00, 0.00), against −1.61 for one across that. Of the −1.67, +0.82 comes from the electrons with the atoms held, and −2.49 from the atoms' shifts, to which the vibration at 316 cm⁻¹ (88% O and 11% Zn, by kinetic energy) gives −1.63. The harvesting figure e₃₁,f²/ε is up to 17.7 GPa, with the normal along c, where the film's relative permittivity is 17.8.", "In size, the largest longitudinal d is 18.3 pC/N, along c. The largest voltage coefficient g of a plate with electrodes on its faces, which is d over the free crystal's permittivity, both along its normal, is 96.3 mV m/N, along c. The largest shear coefficient of any cut is 28.0 pC/N in size, with the field along (x, y, z) = (0.00, 0.50, 0.86), and the shear in a plane that contains the field. The hydrostatic coefficient, which is the polarisation that an equal pressure on all sides gives, is 1.0 pC/N in size. For a field along the polar axis, in whichever sense gives the larger result, the least of the three principal strain coefficients is −10.3 pC/N.", "A run warned that its k-mesh is coarse for the Berry phase, since the states at two neighbouring points overlap by only 0.78. So e and the figures that follow from it may be off, by an amount that we haven't tested."]}, "run_times": {"this_property": ["r²SCAN DFPT Γ-point phonons, permittivity and Born charges with their ground state (16 atoms, 200 k-points, 1,680-point k-mesh for the density and further k-points of its own for the field's response): 12 s on one H100 GPU.", "r²SCAN single point with Berry-phase polarisation, 4 runs (16 atoms, 504 k-points): 19 to 26 s each on 16 vCPUs (AMD EPYC), summing to 94 s.", "r²SCAN single point with Berry-phase polarisation, 3 runs (16 atoms, 504 k-points): 99 s to 2.1 min each on 16 vCPUs (AMD EPYC), summing to 5.6 min.", "Together these used 1.9 vCPU-hours and 12 s of an H100."]}}